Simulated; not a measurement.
{"material": "VPd₃ on Si(001)", "family": "metallic compounds on silicon and germanium", "design": {"semiconductor": "Si", "face": "(001)", "contact": "VPd3"}, "name": "VPd₃ on Si(001)", "semiconductor": "Si", "semiconductor_face": "(001)", "contact": "VPd3", "contact_structure": "relaxed from COD 2311010", "contact_space_group": "I4/mmm", "spin": "none, so any magnetic order is left out", "terminating_element": null, "segregated_element": null, "method": "Periodic cells of alternating semiconductor and contact, each with two interfaces and its own orientation of the contact, which takes the strain. The learned potential PET-MAD chose each cell's endings and arrangement. Our DFT code then relaxed all but the semiconductor's middle in r²SCAN (PAW, 480 eV). A barrier joins r²SCAN's Fermi level to the bulk's HSE06 band edges through the electrostatic potential in that middle, with spin–orbit coupling in the valence edge. It and the interface energy are means of the cell's two interfaces. The interface energy is against the bulk semiconductor and the strained contact, whose strain energy is the learned potential's, at the chemical potentials given, which are in the middle of any range that is left free, and against the pure element for any added atoms. That with no reservoir has each cell at the potentials that favour it least, of those that the two crystals allow. A relaxation has settled once its forces are under 0.12 eV/Å and the next step promises under 0.03 eV, or once they are under 0.35 eV/Å and two steps have gained under 0.03 eV.", "check_against_measurements": {"summary": "This method failed its comparison with measurements on such contacts. Against published barriers of 12 compound contacts on Si and Ge, half of them sputtered nitrides and most with one reading, it was 0.30 eV off (root mean square). The difference between two contacts was 0.36 eV off, which is worse than the 0.26 eV of predicting none, and had the right sign in only 7 of 18 pairs that differ by 0.2 eV or more. Three of the nitrides, including the worst miss, had an amorphous layer at the interface, which the calculation lacks, but it fails without them too. SiGe and interface energies are unchecked. So these values are this method's, and aren't known to be a real contact's.", "properties": {}}, "notes": ["every interface is clean and at 0 K; the search lets the outer 3 to 4 Å of each crystal mix, which for a reactive metal can take up most or all of the contact, as that may be only 11 Å thick", "the search is short and can miss the lowest arrangement, and the barriers have no image lowering or band bending", "the k-mesh is shifted to leave out the zone's centre, so states at a band's very edge aren't sampled; a negative barrier means that the Fermi level lies in the band, and its size is rough", "VASP supplied the band edges' small steps from the k-mesh to the true extrema, and the spin–orbit shift"], "caution": "Some of these results are doubtful; see the notes after them.", "electron_barrier_eV": 0.67, "hole_barrier_eV": 0.44, "hse06_band_gap_eV": 1.12, "interface_energy_J_per_m2": -0.86, "interface_energy_with_no_reservoir_J_per_m2": -0.6, "values_are": "means over the cells", "cells_without_a_result": 0, "barrier_standard_error_eV": 0.1, "barrier_standard_error_is": "from the 0.14 eV by which such a contact's cells usually scatter", "chemical_potentials_against_the_elements_eV": {"Si": 0.0, "V": -0.49, "Pd": -0.16}, "cells": [{"contact_face": "(100)", "contact_strains_percent": [0.2, -0.7], "area_angstrom2": 59.2, "formula": "Pd44Si72V10", "electron_barrier_eV": 0.73, "hole_barrier_eV": 0.39, "interface_energy_J_per_m2": -0.95, "rough_electron_barriers_at_the_semiconductors_upper_and_lower_faces_from_the_field_in_its_middle_eV": [0.67, 0.78], "k_mesh": [4, 4, 1], "largest_force_eV_per_angstrom": 0.109, "relaxation_settled": true, "thickest_mixed_layer_angstrom": 2.4, "contact_atoms": 54, "contact_atoms_over_3.6_angstrom_from_the_semiconductors": 18, "structure_from_the_learned_potential": {"lattice_angstrom": [[7.693, 0.0, 0.0], [0.0, 7.693, 0.0], [3.694, 1.979, 37.056]], "species": ["V", "Pd", "Pd", "Pd", "Pd", "Pd", "V", "Pd", "Si", "Si", "Si", "Si", "Pd", "Pd", "Pd", "Pd", "Pd", "Pd", "Pd", "Si", "Si", "Si", "Si", "Si", "Si", "Si", "Si", "Si", "Si", "Si", "Si", "Si", "Si", "Si", "Si", "Si", "Si", "Si", "Si", "Si", "Si", "Si", "Si", "Si", "Si", "Si", "Si", "Si", "Si", "Si", "Si", "Si", "Si", "Si", "Si", "Si", "Si", "Si", "Si", "Si", "Si", "Si", "Si", "Si", "Si", "Si", "Si", "Si", "Si", "Si", "Si", "Si", "Si", "Si", "Si", "Si", "Si", "Si", "Si", "Si", "Si", "Si", "Si", "Pd", "Pd", "Pd", "Pd", "Pd", "Pd", "Pd", "Si", "Si", "Si", "Si", "Pd", "Pd", "Pd", "Pd", "Pd", "Pd", "V", "V", "Pd", "Pd", "V", "V", "Pd", "Pd", "Pd", "Pd", "Pd", "Pd", "V", "V", "Pd", "Pd", "Pd", "Pd", "Pd", "Pd", "V", "V", "Pd", "Pd", "Pd", "Pd"], "cartesian_positions_angstrom": [[5.77, 5.726, -14.858], [5.775, 1.876, -14.741], [7.693, 7.594, -14.53], [3.85, 7.599, -14.524], [3.859, 3.848, -14.491], [-0.004, 3.855, -14.492], [1.933, 5.714, -14.496], [1.926, 1.884, -14.354], [5.772, 7.69, -13.037], [5.776, 3.765, -12.96], [1.917, 7.661, -12.893], [1.925, 3.774, -12.841], [4.377, 5.739, -12.499], [7.168, 5.742, -12.5], [4.354, 1.877, -12.377], [7.195, 1.873, -12.375], [1.927, 5.767, -11.381], [1.928, 1.815, -11.299], [5.767, 7.617, -10.636], [7.619, 5.053, -10.172], [3.931, 5.058, -10.171], [7.621, 2.628, -10.127], [3.928, 2.628, -10.128], [1.928, 5.707, -8.901], [5.776, 5.692, -8.849], [5.774, 1.987, -8.829], [1.928, 1.998, -8.849], [1.925, 7.688, -7.584], [5.771, 7.685, -7.562], [1.926, 3.865, -7.451], [5.773, 3.847, -7.377], [3.836, 3.85, -6.082], [3.836, -0.003, -6.171], [0.015, 3.85, -6.082], [0.013, -0.003, -6.17], [3.846, 5.77, -4.76], [3.846, 1.923, -4.76], [0.0, 5.77, -4.76], [0.0, 1.923, -4.76], [5.77, 1.923, -3.4], [5.77, 5.77, -3.4], [1.923, 1.923, -3.4], [1.923, 5.77, -3.4], [5.77, 3.846, -2.04], [5.77, 7.693, -2.04], [1.923, 3.846, -2.04], [1.923, 7.693, -2.04], [0.0, 0.0, -0.68], [0.0, 3.846, -0.68], [3.846, 0.0, -0.68], [3.846, 3.846, -0.68], [0.0, 1.923, 0.68], [0.0, 5.77, 0.68], [3.846, 1.923, 0.68], [3.846, 5.77, 0.68], [1.923, 5.77, 2.04], [1.923, 1.923, 2.04], [5.77, 5.77, 2.04], [5.77, 1.923, 2.04], [1.923, 7.693, 3.4], [1.923, 3.846, 3.4], [5.77, 7.693, 3.4], [5.77, 3.846, 3.4], [3.846, 3.846, 4.76], [3.846, 0.0, 4.76], [0.0, 3.846, 4.76], [0.0, 0.0, 4.76], [3.839, 5.771, 6.176], [3.85, 1.914, 6.082], [7.687, 5.786, 6.139], [7.7, 1.917, 6.105], [5.759, 1.894, 7.434], [1.946, 1.897, 7.44], [5.79, 5.786, 7.554], [1.885, 5.804, 7.548], [1.85, 3.802, 8.789], [5.774, 3.793, 8.827], [5.811, 0.051, 8.902], [1.933, 0.054, 8.92], [7.692, 2.995, 10.028], [3.789, 3.775, 10.074], [3.939, 0.463, 10.25], [7.65, 0.602, 10.285], [1.97, 7.483, 11.425], [5.976, 3.808, 11.514], [3.572, 2.297, 11.838], [1.062, 3.894, 11.944], [3.605, 5.084, 12.019], [4.482, 7.581, 12.596], [7.297, 0.038, 12.735], [5.827, 5.689, 12.999], [5.739, 1.926, 13.045], [1.546, 1.831, 13.053], [1.704, 5.889, 13.223], [5.488, 3.842, 14.514], [3.686, 1.744, 14.612], [1.884, 3.834, 14.621], [3.716, 5.929, 14.705], [7.516, 5.734, 14.71], [7.508, 1.97, 14.737], [1.721, 0.045, 14.863], [5.679, 7.679, 14.989], [7.562, 7.699, 16.696], [3.692, 7.708, 16.722], [7.557, 3.851, 16.688], [3.69, 3.848, 16.621], [1.78, 5.737, 16.659], [5.618, 5.714, 16.657], [1.787, 1.98, 16.671], [5.595, 1.986, 16.645], [5.634, 3.852, 18.619], [1.761, 3.857, 18.611], [5.602, 7.702, 18.604], [1.794, 7.697, 18.615], [7.526, 1.925, 18.606], [3.712, 1.955, 18.614], [7.531, 5.783, 18.612], [3.713, 5.753, 18.607], [3.759, 7.695, 20.539], [7.482, 7.696, 20.553], [3.725, 3.86, 20.535], [7.517, 3.859, 20.519], [5.621, 5.72, 20.592], [1.778, 5.81, 20.5], [5.622, 1.985, 20.588], [1.774, 1.896, 20.493]]}, "structure_relaxed_in_r2scan": {"lattice_angstrom": [[7.693, 0.0, 0.0], [0.0, 7.693, 0.0], [3.71, 2.009, 36.962]], "species": ["V", "Pd", "Pd", "Pd", "Pd", "Pd", "V", "Pd", "Si", "Si", "Si", "Si", "Pd", "Pd", "Pd", "Pd", "Pd", "Pd", "Pd", "Si", "Si", "Si", "Si", "Si", "Si", "Si", "Si", "Si", "Si", "Si", "Si", "Si", "Si", "Si", "Si", "Si", "Si", "Si", "Si", "Si", "Si", "Si", "Si", "Si", "Si", "Si", "Si", "Si", "Si", "Si", "Si", "Si", "Si", "Si", "Si", "Si", "Si", "Si", "Si", "Si", "Si", "Si", "Si", "Si", "Si", "Si", "Si", "Si", "Si", "Si", "Si", "Si", "Si", "Si", "Si", "Si", "Si", "Si", "Si", "Si", "Si", "Si", "Si", "Pd", "Pd", "Pd", "Pd", "Pd", "Pd", "Pd", "Si", "Si", "Si", "Si", "Pd", "Pd", "Pd", "Pd", "Pd", "Pd", "V", "V", "Pd", "Pd", "V", "V", "Pd", "Pd", "Pd", "Pd", "Pd", "Pd", "V", "V", "Pd", "Pd", "Pd", "Pd", "Pd", "Pd", "V", "V", "Pd", "Pd", "Pd", "Pd"], "cartesian_positions_angstrom": [[5.77, 5.721, -14.836], [5.768, 1.873, -14.726], [7.704, 7.588, -14.513], [3.84, 7.582, -14.518], [3.835, 3.848, -14.472], [0.013, 3.841, -14.469], [1.925, 5.75, -14.455], [1.927, 1.867, -14.374], [5.771, 7.67, -13.006], [5.768, 3.741, -12.956], [1.931, 7.667, -12.842], [1.922, 3.748, -12.848], [4.381, 5.736, -12.484], [7.16, 5.733, -12.486], [4.353, 1.844, -12.383], [7.182, 1.846, -12.38], [1.924, 5.719, -11.422], [1.922, 1.843, -11.324], [5.771, 7.596, -10.609], [7.612, 5.053, -10.157], [3.927, 5.054, -10.158], [7.61, 2.624, -10.117], [3.928, 2.624, -10.121], [1.923, 5.708, -8.913], [5.77, 5.709, -8.843], [5.768, 1.975, -8.824], [1.922, 1.984, -8.865], [1.923, 7.684, -7.59], [5.769, 7.685, -7.535], [1.924, 3.855, -7.466], [5.769, 3.845, -7.378], [3.827, 3.852, -6.089], [3.829, -0.003, -6.167], [0.02, 3.852, -6.09], [0.016, -0.003, -6.168], [3.846, 5.77, -4.76], [3.846, 1.923, -4.76], [0.0, 5.77, -4.76], [0.0, 1.923, -4.76], [5.77, 1.923, -3.4], [5.77, 5.77, -3.4], [1.923, 1.923, -3.4], [1.923, 5.77, -3.4], [5.77, 3.846, -2.04], [5.77, 7.693, -2.04], [1.923, 3.846, -2.04], [1.923, 7.693, -2.04], [0.0, 0.0, -0.68], [0.0, 3.846, -0.68], [3.846, 0.0, -0.68], [3.846, 3.846, -0.68], [0.0, 1.923, 0.68], [0.0, 5.77, 0.68], [3.846, 1.923, 0.68], [3.846, 5.77, 0.68], [1.923, 5.77, 2.04], [1.923, 1.923, 2.04], [5.77, 5.77, 2.04], [5.77, 1.923, 2.04], [1.923, 7.693, 3.4], [1.923, 3.846, 3.4], [5.77, 7.693, 3.4], [5.77, 3.846, 3.4], [3.846, 3.846, 4.76], [3.846, 0.0, 4.76], [0.0, 3.846, 4.76], [0.0, 0.0, 4.76], [3.823, 5.763, 6.181], [3.819, 1.914, 6.105], [7.694, 5.782, 6.124], [7.693, 1.906, 6.137], [5.729, 1.853, 7.448], [1.931, 1.871, 7.509], [5.798, 5.76, 7.511], [1.865, 5.776, 7.566], [1.794, 3.795, 8.863], [5.805, 3.784, 8.796], [5.79, -0.018, 8.887], [1.92, -0.001, 8.968], [7.611, 2.901, 10.077], [3.82, 3.863, 10.009], [3.949, 0.03, 10.324], [7.61, 0.534, 10.27], [1.935, 7.716, 11.582], [5.996, 3.906, 11.508], [3.699, 2.294, 11.701], [1.418, 3.947, 11.574], [3.716, 5.456, 11.69], [4.448, 7.729, 12.798], [7.207, 0.019, 12.693], [5.774, 5.747, 13.04], [5.796, 2.027, 13.0], [1.637, 2.01, 13.005], [1.685, 5.828, 13.078], [5.623, 3.874, 14.536], [3.688, 1.918, 14.61], [1.785, 3.884, 14.536], [3.698, 5.844, 14.626], [7.561, 5.832, 14.691], [7.559, 1.923, 14.686], [1.798, 0.062, 14.721], [5.681, 7.726, 15.001], [7.598, 7.729, 16.691], [3.699, 7.73, 16.63], [7.576, 3.874, 16.627], [3.688, 3.876, 16.586], [1.801, 5.782, 16.599], [5.628, 5.757, 16.602], [1.8, 1.995, 16.601], [5.625, 2.006, 16.602], [5.617, 3.882, 18.556], [1.8, 3.878, 18.546], [5.636, 7.726, 18.546], [1.793, 7.729, 18.557], [7.543, 1.976, 18.554], [3.723, 1.948, 18.546], [7.545, 5.781, 18.549], [3.721, 5.812, 18.545], [3.786, 7.709, 20.489], [7.481, 7.71, 20.468], [3.744, 3.886, 20.481], [7.521, 3.885, 20.47], [5.632, 5.742, 20.525], [1.786, 5.845, 20.445], [5.632, 2.002, 20.514], [1.79, 1.907, 20.44]]}}, {"contact_face": "(001)", "contact_strains_percent": [0.2, 0.2], "area_angstrom2": 74.0, "formula": "Pd57Si94V15", "electron_barrier_eV": 0.62, "hole_barrier_eV": 0.5, "interface_energy_J_per_m2": -0.78, "rough_electron_barriers_at_the_semiconductors_upper_and_lower_faces_from_the_field_in_its_middle_eV": [0.57, 0.67], "depth_of_the_deepest_atom_whose_bonding_differs_from_the_bulks_angstrom": 4.0, "k_mesh": [4, 4, 1], "largest_force_eV_per_angstrom": 0.062, "relaxation_settled": true, "thickest_mixed_layer_angstrom": 4.7, "contact_atoms": 72, "contact_atoms_over_3.6_angstrom_from_the_semiconductors": 21, "structure_from_the_learned_potential": {"lattice_angstrom": [[3.846, 7.693, 0.0], [-7.693, 3.846, 0.0], [0.486, 1.163, 38.397]], "species": ["V", "Si", "V", "V", "V", "V", "Si", "Pd", "Pd", "Pd", "Si", "Si", "Pd", "Pd", "Pd", "Si", "Pd", "Pd", "Pd", "Pd", "Si", "Si", "Pd", "Pd", "Pd", "Pd", "Si", "Si", "Pd", "Si", "Pd", "Si", "Si", "Si", "Si", "Si", "Si", "Si", "Si", "Si", "Si", "Si", "Si", "Si", "Si", "Si", "Si", "Si", "Si", "Si", "Si", "Si", "Si", "Si", "Si", "Si", "Si", "Si", "Si", "Si", "Si", "Si", "Si", "Si", "Si", "Si", "Si", "Si", "Si", "Si", "Si", "Si", "Si", "Si", "Si", "Si", "Si", "Si", "Si", "Si", "Si", "Si", "Si", "Si", "Si", "Si", "Si", "Si", "Si", "Si", "Si", "Si", "Si", "Si", "Si", "Si", "Si", "Si", "Si", "Si", "Si", "Si", "Si", "Si", "Si", "Si", "Si", "Pd", "Si", "Pd", "Si", "Pd", "Pd", "Pd", "Si", "Pd", "Pd", "Si", "Pd", "Pd", "Pd", "Si", "Pd", "Si", "Si", "Si", "Pd", "Pd", "Pd", "Pd", "Pd", "V", "V", "V", "V", "V", "Pd", "Pd", "Pd", "Pd", "Pd", "Pd", "Pd", "Pd", "Pd", "Pd", "V", "V", "V", "V", "V", "Pd", "Pd", "Pd", "Pd", "Pd", "Pd", "Pd", "Pd", "Pd", "Pd", "Pd", "Pd", "Pd", "Pd", "Pd"], "cartesian_positions_angstrom": [[-2.091, 7.256, -14.947], [-1.414, 9.703, -14.896], [-3.96, 9.669, -15.059], [0.509, 3.592, -14.772], [-2.694, 1.537, -14.959], [-5.031, 4.665, -14.85], [-4.589, 7.165, -14.762], [-2.041, 4.391, -14.388], [0.544, 6.405, -14.439], [0.021, 0.952, -14.77], [-3.874, 3.42, -13.142], [-1.258, 6.419, -12.801], [-6.469, 3.043, -12.922], [2.41, 4.825, -12.982], [-0.346, 8.705, -12.788], [2.487, 7.275, -13.361], [-3.598, 6.086, -12.591], [-6.315, 5.911, -12.7], [-0.226, 4.46, -12.267], [-1.474, 1.954, -12.709], [-5.234, 7.376, -10.986], [-0.184, 0.399, -11.214], [1.302, 7.04, -11.228], [-2.833, 3.6, -11.059], [-3.944, 9.496, -10.516], [-1.662, 7.362, -10.652], [-0.011, 9.236, -10.303], [-0.055, 5.244, -10.0], [-5.592, 3.814, -10.327], [-3.76, 5.638, -10.133], [0.088, 2.607, -10.254], [2.0, 5.796, -8.929], [-2.077, 9.473, -8.978], [-1.847, 1.953, -8.978], [-1.932, 5.726, -8.66], [-5.803, 5.885, -8.833], [1.95, 3.923, -7.445], [1.96, 7.723, -7.559], [-1.924, 7.708, -7.414], [-5.778, 3.808, -7.588], [-1.96, 3.744, -7.429], [0.053, 7.705, -6.141], [-3.895, 3.833, -6.133], [-3.846, 7.699, -6.081], [-7.686, 3.848, -6.162], [-0.003, 3.846, -6.115], [0.0, 9.616, -4.76], [-3.846, 5.77, -4.76], [-3.846, 9.616, -4.76], [0.0, 1.923, -4.76], [0.0, 5.77, -4.76], [1.923, 5.77, -3.4], [-1.923, 1.923, -3.4], [-1.923, 5.77, -3.4], [-1.923, 9.616, -3.4], [-5.77, 5.77, -3.4], [1.923, 7.693, -2.04], [-1.923, 3.846, -2.04], [-1.923, 7.693, -2.04], [-5.77, 3.846, -2.04], [-5.77, 7.693, -2.04], [-3.846, 7.693, -0.68], [-7.693, 3.846, -0.68], [0.0, 3.846, -0.68], [0.0, 7.693, -0.68], [-3.846, 3.846, -0.68], [-3.846, 9.616, 0.68], [0.0, 1.923, 0.68], [0.0, 5.77, 0.68], [0.0, 9.616, 0.68], [-3.846, 5.77, 0.68], [-1.923, 5.77, 2.04], [-1.923, 9.616, 2.04], [-5.77, 5.77, 2.04], [1.923, 5.77, 2.04], [-1.923, 1.923, 2.04], [-1.923, 7.693, 3.4], [-5.77, 3.846, 3.4], [-5.77, 7.693, 3.4], [1.923, 7.693, 3.4], [-1.923, 3.846, 3.4], [0.0, 3.846, 4.76], [0.0, 7.693, 4.76], [-3.846, 3.846, 4.76], [-3.846, 7.693, 4.76], [-3.846, 11.539, 4.76], [-0.003, 5.775, 6.153], [-0.014, 9.61, 6.134], [-3.83, 5.756, 6.108], [-3.848, 9.617, 6.115], [-0.009, 1.934, 6.118], [-5.752, 5.78, 7.436], [-1.934, 1.948, 7.487], [1.948, 5.766, 7.498], [-1.949, 9.597, 7.501], [-1.945, 5.752, 7.526], [-5.77, 3.874, 8.792], [1.99, 7.717, 8.835], [-5.677, 7.664, 8.827], [-2.092, 7.674, 8.871], [-1.878, 3.823, 8.916], [-0.059, 7.568, 9.978], [0.178, 3.661, 10.234], [-3.958, 4.062, 10.28], [-7.597, 4.014, 10.29], [-3.919, 7.657, 10.408], [-0.172, 9.496, 11.274], [-1.956, 3.154, 11.403], [0.125, 5.691, 11.426], [1.812, 8.011, 11.642], [-4.078, 9.737, 11.641], [-4.375, 5.84, 11.876], [0.49, 1.915, 11.891], [-5.754, 3.164, 12.122], [-2.063, 5.503, 12.292], [1.708, 5.705, 13.228], [-0.259, 8.82, 13.59], [-1.698, 1.868, 13.612], [-0.414, 3.998, 13.674], [3.614, 7.605, 13.761], [-3.285, 3.962, 13.733], [-5.578, 7.188, 13.78], [-2.753, 7.124, 13.865], [-5.655, 4.703, 14.03], [-2.522, 9.559, 14.167], [-0.344, 6.503, 14.334], [0.426, 2.115, 15.47], [-4.354, 8.574, 15.494], [1.429, 7.679, 15.538], [-4.865, 3.03, 15.743], [-1.876, 5.282, 15.727], [-4.442, 5.85, 15.832], [-2.192, 2.688, 15.931], [0.837, 4.81, 15.914], [-1.486, 8.08, 16.052], [-3.604, 11.044, 16.16], [-5.657, 7.248, 17.717], [-0.231, 6.467, 17.664], [-2.546, 9.569, 17.895], [-1.025, 1.123, 17.702], [-3.328, 4.206, 17.773], [-6.005, 4.612, 17.776], [-0.637, 3.773, 17.737], [-2.974, 6.908, 17.738], [2.428, 6.09, 17.726], [0.167, 9.174, 17.738], [-1.764, 5.364, 19.717], [-4.184, 8.372, 19.675], [1.277, 7.613, 19.718], [-4.781, 3.076, 19.668], [0.478, 2.248, 19.723], [-4.442, 5.752, 19.724], [0.873, 4.97, 19.713], [-1.317, 7.907, 19.688], [-3.815, 11.183, 19.687], [-2.16, 2.653, 19.737], [-2.932, 6.906, 21.722], [2.43, 6.047, 21.729], [0.119, 9.202, 21.659], [-6.003, 4.543, 21.596], [-0.638, 3.815, 21.732], [-3.287, 4.247, 21.704], [-5.667, 7.242, 21.621], [-0.237, 6.491, 21.734], [-2.563, 9.558, 21.351], [-1.084, 1.043, 21.72]]}, "structure_relaxed_in_r2scan": {"lattice_angstrom": [[3.846, 7.693, 0.0], [-7.693, 3.846, 0.0], [0.473, 1.206, 38.337]], "species": ["V", "Si", "V", "V", "V", "V", "Si", "Pd", "Pd", "Pd", "Si", "Si", "Pd", "Pd", "Pd", "Si", "Pd", "Pd", "Pd", "Pd", "Si", "Si", "Pd", "Pd", "Pd", "Pd", "Si", "Si", "Pd", "Si", "Pd", "Si", "Si", "Si", "Si", "Si", "Si", "Si", "Si", "Si", "Si", "Si", "Si", "Si", "Si", "Si", "Si", "Si", "Si", "Si", "Si", "Si", "Si", "Si", "Si", "Si", "Si", "Si", "Si", "Si", "Si", "Si", "Si", "Si", "Si", "Si", "Si", "Si", "Si", "Si", "Si", "Si", "Si", "Si", "Si", "Si", "Si", "Si", "Si", "Si", "Si", "Si", "Si", "Si", "Si", "Si", "Si", "Si", "Si", "Si", "Si", "Si", "Si", "Si", "Si", "Si", "Si", "Si", "Si", "Si", "Si", "Si", "Si", "Si", "Si", "Si", "Si", "Pd", "Si", "Pd", "Si", "Pd", "Pd", "Pd", "Si", "Pd", "Pd", "Si", "Pd", "Pd", "Pd", "Si", "Pd", "Si", "Si", "Si", "Pd", "Pd", "Pd", "Pd", "Pd", "V", "V", "V", "V", "V", "Pd", "Pd", "Pd", "Pd", "Pd", "Pd", "Pd", "Pd", "Pd", "Pd", "V", "V", "V", "V", "V", "Pd", "Pd", "Pd", "Pd", "Pd", "Pd", "Pd", "Pd", "Pd", "Pd", "Pd", "Pd", "Pd", "Pd", "Pd"], "cartesian_positions_angstrom": [[-2.146, 7.374, -14.858], [-1.331, 9.739, -14.893], [-3.818, 9.536, -14.969], [0.431, 3.58, -14.732], [-2.637, 1.469, -14.93], [-5.022, 4.637, -14.814], [-4.653, 7.108, -14.849], [-2.078, 4.395, -14.391], [0.534, 6.392, -14.4], [0.028, 0.876, -14.752], [-3.823, 3.408, -13.116], [-1.277, 6.369, -12.779], [-6.356, 3.037, -12.852], [2.362, 4.733, -13.016], [-0.358, 8.675, -12.797], [2.537, 7.174, -13.351], [-3.635, 6.162, -12.62], [-6.339, 5.903, -12.724], [-0.268, 4.381, -12.281], [-1.511, 1.886, -12.699], [-5.257, 7.341, -10.966], [-0.093, 0.436, -11.24], [1.328, 7.076, -11.223], [-2.832, 3.581, -11.04], [-3.962, 9.473, -10.548], [-1.684, 7.441, -10.664], [-0.013, 9.203, -10.323], [-0.074, 5.311, -10.065], [-5.578, 3.737, -10.195], [-3.746, 5.625, -10.159], [0.072, 2.612, -10.246], [2.007, 5.772, -8.925], [-2.152, 9.429, -8.958], [-1.857, 1.93, -8.96], [-1.922, 5.76, -8.676], [-5.797, 5.877, -8.834], [1.939, 3.908, -7.441], [1.962, 7.706, -7.558], [-1.945, 7.704, -7.382], [-5.784, 3.791, -7.578], [-1.956, 3.759, -7.454], [0.05, 7.707, -6.138], [-3.891, 3.834, -6.142], [-3.865, 7.701, -6.063], [-7.689, 3.848, -6.158], [-0.011, 3.842, -6.118], [0.0, 9.616, -4.76], [-3.846, 5.77, -4.76], [-3.846, 9.616, -4.76], [0.0, 1.923, -4.76], [0.0, 5.77, -4.76], [1.923, 5.77, -3.4], [-1.923, 1.923, -3.4], [-1.923, 5.77, -3.4], [-1.923, 9.616, -3.4], [-5.77, 5.77, -3.4], [1.923, 7.693, -2.04], [-1.923, 3.846, -2.04], [-1.923, 7.693, -2.04], [-5.77, 3.846, -2.04], [-5.77, 7.693, -2.04], [-3.846, 7.693, -0.68], [-7.693, 3.846, -0.68], [0.0, 3.846, -0.68], [0.0, 7.693, -0.68], [-3.846, 3.846, -0.68], [-3.846, 9.616, 0.68], [0.0, 1.923, 0.68], [0.0, 5.77, 0.68], [0.0, 9.616, 0.68], [-3.846, 5.77, 0.68], [-1.923, 5.77, 2.04], [-1.923, 9.616, 2.04], [-5.77, 5.77, 2.04], [1.923, 5.77, 2.04], [-1.923, 1.923, 2.04], [-1.923, 7.693, 3.4], [-5.77, 3.846, 3.4], [-5.77, 7.693, 3.4], [1.923, 7.693, 3.4], [-1.923, 3.846, 3.4], [0.0, 3.846, 4.76], [0.0, 7.693, 4.76], [-3.846, 3.846, 4.76], [-3.846, 7.693, 4.76], [-3.846, 11.539, 4.76], [-0.003, 5.775, 6.152], [-0.012, 9.608, 6.128], [-3.816, 5.757, 6.101], [-3.845, 9.616, 6.117], [-0.016, 1.932, 6.122], [-5.741, 5.781, 7.416], [-1.946, 1.945, 7.498], [1.948, 5.763, 7.496], [-1.938, 9.593, 7.499], [-1.938, 5.75, 7.536], [-5.755, 3.879, 8.768], [1.988, 7.71, 8.844], [-5.659, 7.662, 8.81], [-2.07, 7.674, 8.888], [-1.875, 3.815, 8.917], [-0.048, 7.526, 10.03], [0.189, 3.612, 10.2], [-3.972, 4.073, 10.283], [-7.578, 4.032, 10.256], [-3.912, 7.671, 10.401], [-0.179, 9.506, 11.286], [-1.985, 3.172, 11.393], [0.118, 5.607, 11.443], [1.82, 8.025, 11.638], [-4.124, 9.754, 11.605], [-4.416, 5.868, 11.903], [0.476, 1.897, 11.878], [-5.795, 3.149, 12.115], [-2.103, 5.484, 12.316], [1.696, 5.681, 13.245], [-0.227, 8.818, 13.596], [-1.672, 1.858, 13.661], [-0.436, 4.016, 13.622], [3.587, 7.554, 13.738], [-3.33, 3.942, 13.726], [-5.591, 7.162, 13.849], [-2.698, 7.15, 13.828], [-5.684, 4.682, 14.037], [-2.486, 9.562, 14.184], [-0.322, 6.525, 14.407], [0.388, 2.132, 15.433], [-4.313, 8.558, 15.48], [1.461, 7.694, 15.524], [-4.878, 3.056, 15.772], [-1.874, 5.297, 15.712], [-4.436, 5.85, 15.819], [-2.24, 2.703, 15.892], [0.85, 4.791, 15.875], [-1.476, 8.111, 16.058], [-3.601, 11.046, 16.161], [-5.655, 7.27, 17.726], [-0.227, 6.471, 17.61], [-2.546, 9.579, 17.919], [-1.03, 1.138, 17.666], [-3.321, 4.222, 17.791], [-6.007, 4.641, 17.761], [-0.637, 3.781, 17.711], [-2.976, 6.924, 17.727], [2.432, 6.1, 17.688], [0.172, 9.183, 17.74], [-1.766, 5.361, 19.683], [-4.208, 8.4, 19.648], [1.274, 7.642, 19.718], [-4.776, 3.088, 19.638], [0.482, 2.27, 19.693], [-4.426, 5.774, 19.715], [0.875, 5.01, 19.688], [-1.296, 7.876, 19.664], [-3.851, 11.219, 19.662], [-2.148, 2.651, 19.725], [-2.926, 6.946, 21.718], [2.452, 6.038, 21.738], [0.082, 9.223, 21.645], [-6.0, 4.532, 21.562], [-0.634, 3.824, 21.702], [-3.273, 4.272, 21.68], [-5.687, 7.243, 21.593], [-0.22, 6.502, 21.713], [-2.566, 9.567, 21.258], [-1.106, 1.042, 21.711]]}}], "notes_on_the_results": {"notes": ["in all of its cells the two crystals have mixed, so the interface isn't abrupt: the barrier there is that of the mixed layer found, and not of the contact's own crystal and face, and the interface energy includes the heat of that reaction, as far as this thin cell and short search let it go", "the search could add or remove atoms at the chemical potentials given, as if from a reservoir, and the interface energy includes what that gained; had the two crystals been their only source, with pure elements left over, the same cells would give −0.60 J/m², or less if those elements reacted in turn"]}, "run_times": ["structure search with the learned potential PET-MAD, 4 runs (124 to 166 atoms): 625 to 1,050 s each on 16 vCPUs (AMD EPYC).", "r²SCAN relaxation in our DFT code, 2 runs (126 to 166 atoms): 172 to 204 s each on 16 vCPUs (AMD EPYC).", "r²SCAN single point in our DFT code (126 atoms): 406 s on 16 vCPUs (AMD EPYC).", "r²SCAN single point in our DFT code (166 atoms): 377 s on 16 vCPUs (Intel Xeon)."]}